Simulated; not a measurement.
{"step": "Ta(CH3CH(CH2)CH3)I4* → Ta(CH3C(CH2)CH3)I4* + H*", "abbreviations": {"CH3CH(CH2)CH3": "isobutyl, C4H9"}, "face": "Al₃Ta(110)", "about": "Part of a network of reactions for the thermal atomic layer deposition of Al3Ta on itself. The slab was cut from the crystal at rev-vdW-DF2's lattice (a = 3.846, c = 8.550 Å), and is 8.1 Å thick, with its lowest 57% of atoms held and Al outermost. In rev-vdW-DF2 it had the lowest surface energy of 23 endings of 9 low-index faces that aren't polar, each in its smallest cell, at chemical potentials midway between those of the film's equilibria with its two neighbouring solids. In rev-vdW-DF2's tests of this slab with Cl, CO and an adatom, a finer k-mesh than the energies' moved an energy of adsorption by up to 0.01 eV (0.7%), a wider cell (where the site was the same) by 0.01 eV (0.6%), and more held layers by 0.04 eV (2.3%), where the percentages are of those energies' mean size.", "method": "Plane-wave PAW DFT in our DFT code. rev-vdW-DF2 made the structures and vibrations, from starts that learned potentials proposed, and r²SCAN+rVV10, optB88-vdW and RPBE are single points on those structures. optB88-vdW is close kin to rev-vdW-DF2, so their agreement shows little, and RPBE has no dispersion, so it binds large fragments too weakly. A star marks what is adsorbed. Each fragment is alone in its cell on a clean face, where a film that grows is crowded and rough. Energies are electronic, with no zero-point energy unless they say so. The slab is Al66Ta18, with its lowest 48 atoms held, in a cell of 1.40 nm² by 27.5 Å, with a dipole correction. Its k-mesh is 2×2 shifted for structures and 3×3 for energies, which are extrapolated from a Gaussian smearing of 0.2 eV. Each energy had a search for lower electronic states. rev-vdW-DF2's also tested for a magnet, and the other methods have spin only where it found one. Wavenumbers are with the slab held still, so by the reduced mass the stretch of a bond to one of its atoms is too low, by up to about half where that atom is much the lighter. Reactants and products are each at their lowest found, and apart, from runs that aren't among those timed here. Atoms count as bonded within 1.22 times the sum of their covalent radii plus 0.1 Å, and hollows of different stacking aren't told apart.", "search": "The learned potential PET-MAD began 18 scans and 40 guesses with the bonds half made, and refined the lowest, which it also tried at 24 other places. Another learned potential climbed from 32 copies of the lowest tops. DFT tried 3 of the lowest paths, and a lower one may exist. Moves between sites and conformers are taken to be faster than the step. One calculator jumped between all these structures, which is the likely cause of any warning on its trajectory's energy.", "known_errors": ["Against 15 barriers of small molecules on Ru, Rh, Ir and NiAl, derived from measurements (three are those of functionals that match molecular beams, one of them RPBE), the mean absolute error was 0.41 eV (46% of the mean size) in rev-vdW-DF2, 0.50 (55%) in r²SCAN+rVV10, 0.35 (39%) in optB88-vdW and 0.16 (18%) in RPBE. On average rev-vdW-DF2 put the 7 from the gas 0.56 eV (77%) too low, the 5 splittings on the surface 0.29 eV (31%) too low and the 3 recombinations 0.28 eV (22%) too high. In rev-vdW-DF2, 29 differences between them of over 0.2 eV (0.87 on average) were 58% off, and 86% had the right sign. So rev-vdW-DF2 missed our pass mark (0.2 eV and 25%, with differences under 50% off and 85% right in sign). RPBE met it. Trends between faces are barely tested. No measured case had a halogen, a precursor or a large ligand, or was on Mo or a silicide.", "In all 26 whole reactions that were checked against tabulated enthalpies (of metal halides, carbonyls and RuO₄), all four methods put the way from the gaseous precursor to the film too far uphill, by a mean 1.6 to 1.9 eV a molecule (47% to 57% of the mean size). Their spread doesn't show this error, and how it's shared among the steps is unknown.", "A random 162 steps were searched again on PET-MAD alone, about three times as hard and from another seed. In rev-vdW-DF2 its top was over 0.1 eV lower (about 14% of a typical barrier) in 24, and that much higher in 11. Only 10 of the lower ones were converged saddles that lead to the products, and those were at most 0.5 eV lower.", "As a test of the program alone, VASP made r²SCAN+rVV10 single points on the same structures for 1099 steps of smaller fragments without spin. Its barriers differed from our DFT code's by a mean 0.004 eV (0.6% of their mean size), and by at most 0.03."], "outcome": "The top is a saddle that was converged on DFT's forces, with a negative curvature along its mode. DFT relaxations from its two sides gave the structures before and after it. Those could stop at 0.05 eV/Å, so either may be a shelf and no true minimum.", "top_above_the_reactants_eV": {"rev-vdW-DF2": 1.25, "r²SCAN+rVV10": 1.28, "optB88-vdW": 1.3, "RPBE": 1.43, "range": "0.18 eV, 14% of their mean size (0.05 eV without RPBE)"}, "reaction_energy_eV": {"rev-vdW-DF2": 0.74, "r²SCAN+rVV10": 0.61, "optB88-vdW": 0.7, "RPBE": 0.82, "range": "0.21 eV, 29% of their mean size (0.13 eV without RPBE)", "signs": "agree"}, "rates": {"about": "By transition-state theory, at kT/h over the highest in free energy of the top and the two sides, with no tunnelling, diffusion or count of equivalent paths. Where two fragments meet, a constant is per site, and is to be multiplied by both coverages. The adsorbate's atoms vibrate harmonically on a rigid slab, with imaginary modes and those under 50 cm⁻¹ raised to that, which understates the entropy of what is loosely bound.", "°C": [200, 300, 400], "forward": {"rev-vdW-DF2_zero_point_change_to_the_top_eV": -0.25, "rev-vdW-DF2_prefactor_over_the_top_at_300_°C_per_s": "8.0e+12", "log10_rate_constant_per_s": {"rev-vdW-DF2": [2.1, 4.1, 5.5], "r²SCAN+rVV10": [1.9, 3.9, 5.3], "optB88-vdW": [1.6, 3.6, 5.1], "RPBE": [0.2, 2.5, 4.2], "range": [1.9, 1.6, 1.3], "range_without_RPBE": [0.5, 0.5, 0.4]}}, "backward": {"rev-vdW-DF2_zero_point_change_to_the_top_eV": -0.06, "rev-vdW-DF2_prefactor_over_the_top_at_300_°C_per_s": "4.2e+13", "log10_rate_constant_per_s": {"rev-vdW-DF2": [8.8, 9.7, 10.4], "r²SCAN+rVV10": [7.1, 8.3, 9.2], "optB88-vdW": [7.8, 8.8, 9.6], "RPBE": [7.7, 8.8, 9.6], "range": [1.7, 1.4, 1.2], "range_without_RPBE": [1.7, 1.4, 1.2]}}}, "in_rev-vdW-DF2": {"apart": {"Ta(CH3CH(CH2)CH3)I4*": "Ta to 4 Al and 1 Ta; C to 1 Al; I to 1 Al (×2); I to 2 Al", "Ta(CH3C(CH2)CH3)I4*": "Ta to 4 Al and 1 Ta; C to 1 Al (×2); I to 2 Al; I to 1 Al (×2)", "H*": "H to 2 Al"}, "along_the_path": {"before": {"eV_against_the_top_on_the_structures_mesh": -1.25, "parting_C5–H6_Å": 1.11, "bonded": "Ta to 4 Al and 1 Ta; C to 1 Al; I to 1 Al; I to 2 Al (×2)"}, "top": {"eV_against_the_top_on_the_structures_mesh": 0.0, "parting_C5–H6_Å": 1.89, "bonded": "Ta to 4 Al and 1 Ta; C to 1 Al; H to 1 Ta; I to 1 Al (×2); I to 2 Al"}, "after": {"eV_against_the_top_on_the_structures_mesh": -0.04, "parting_C5–H6_Å": 2.27, "bonded": "Ta to 4 Al and 1 Ta; C to 1 Al; H to 1 Ta; I to 1 Al (×2); I to 2 Al"}}, "at_the_top": {"bonds_to_the_slab_Å": {"Ta1–Al(s)": [2.81, 2.85, 3.17, 3.23], "Ta1–Ta(s)": [2.83], "C2–Al(s)": [2.12], "H6–Ta(s)": [1.95], "I15–Al(s)": [2.66], "I17–Al(s)": [2.76], "I18–Al(s)": [2.82, 2.92]}, "own_bonds_Å": {"Ta1–C2": 2.58, "Ta1–H4": 2.21, "C2–H4": 1.14, "C2–C5": 1.45, "C5–C7": 1.48, "C5–C11": 1.49, "Ta1–I15": 2.96, "Ta1–I16": 3.23, "Ta1–I17": 2.93, "Ta1–I18": 3.05}, "bader_charge_e": -2.36, "bader_charges_e": {"Ta1": 0.8, "C2": -0.67, "C5": -0.01, "C7": 0.01, "C11": 0.02, "I15": -0.6, "I16": -0.5, "I17": -0.56, "I18": -0.59}, "work_function_eV": {"clean": 4.01, "with_it": 4.71}, "d_band_centre_of_the_bonded_atoms_when_clean_eV": 0.47, "largest_move_of_a_slab_atom_Å": 0.15, "wavenumbers_cm-1": "362i 19 26 37 46 54 57 73 75 81 85 91 95 105 112 115 122 131 142 149 179 195 230 393 409 461 569 599 704 750 876 885 953 980 1037 1061 1125 1237 1284 1324 1336 1342 1392 1398 1412 1423 2418 2876 2881 2920 2931 2971 2975 2977", "structure_Å": "Ta1 0.00 0.00 1.65; C2 -1.84 -1.72 2.23; H3 -2.78 -1.18 2.38; H4 -1.11 -1.34 3.02; C5 -1.97 -3.15 2.45; H6 -2.36 -3.71 0.69; C7 -0.78 -3.98 2.74; H8 -0.96 -5.05 2.51; H9 -0.55 -3.92 3.82; H10 0.12 -3.64 2.20; C11 -3.29 -3.65 2.95; H12 -4.14 -3.14 2.45; H13 -3.37 -3.43 4.03; H14 -3.39 -4.73 2.81; I15 1.49 2.32 2.74; I16 0.09 -0.50 4.84; I17 -2.23 1.63 2.62; I18 2.66 -1.23 2.48; Ta(s) -0.09 0.28 -1.17; Al(s) 1.21 -1.98 0.06; Al(s) -1.48 2.40 0.08; Al(s) -1.52 -1.88 0.14; Al(s) 1.29 2.44 0.09; Ta(s) -2.80 -3.98 -1.18; Al(s) 3.97 -1.87 0.06"}}, "run_times": ["a search for a fragment's poses with the learned potential PET-MAD (102 atoms): 929 s on 16 vCPUs (AMD EPYC).", "a search for a step's saddles with the learned potential PET-MAD (102 atoms): 3,366 s on 16 vCPUs (Intel Xeon).", "rev-vdW-DF2 search for a saddle and its ends in our DFT code, with the learned potential PET-MAD choosing the steps, 2 runs (102 atoms): 1,377 to 1,956 s each on 16 vCPUs (Intel Xeon).", "rev-vdW-DF2 relaxation of a slab in our DFT code (84 atoms): 35 s on 16 vCPUs (AMD EPYC).", "rev-vdW-DF2 single point on a slab in our DFT code, with a search for lower electronic states, 3 runs (84 to 102 atoms): 17 to 319 s each on 16 vCPUs (AMD EPYC).", "r²SCAN+rVV10 single point on a slab in our DFT code, with a search for lower electronic states, 2 runs (84 to 102 atoms): 101 to 208 s each on 16 vCPUs (AMD EPYC).", "optB88-vdW single point on a slab in our DFT code, with a search for lower electronic states, 2 runs (84 to 102 atoms): 38 to 83 s each on 16 vCPUs (AMD EPYC).", "RPBE single point on a slab in our DFT code, with a search for lower electronic states, 2 runs (84 to 102 atoms): 43 to 75 s each on 16 vCPUs (AMD EPYC, Intel Xeon).", "searches for saddles and their ends with a learned potential, and not DFT (102 atoms): 18 s on one shared H100.", "rev-vdW-DF2 force constants of an adsorbate by finite differences in our DFT code, 3 runs (102 atoms): 639 to 1,481 s each on 16 vCPUs (AMD EPYC, Intel Xeon)."]}